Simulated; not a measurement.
{"formula": "ZnIn2Se2S2", "space_group": "P1", "property": "infrared spectrum", "method": {"name": "r²SCAN+rVV10, from the harmonic vibrations at Γ and the Born charges, with the response to a field in r²SCAN", "program": "dft", "known_error": "In our tests of r²SCAN on 200 measured infrared and Raman lines of 41 crystals, half of the frequencies were within 1.6% and nine in ten within 7%, soft ones worst, but no intensity was compared with a measurement."}, "notes": ["By symmetry, the optical modes are 18A, seen in both Raman and infrared spectra.", "Only a few kinds of bond are examined in naming a mode's motion, so it may also stretch others.", "The lines are at their harmonic, transverse frequencies. Stability away from Γ wasn't calculated. Intensities are areas, averaged over directions and for a mole of the formula as it's written. A relative one has the largest as 100. Only the main shares of the kinetic energy are given.", "The remaining notes are on the crystal's structure and ground state.", "The gap in r²SCAN+rVV10 is typically 20 to 30% too narrow, by our tests."], "structure": {"cell": {"a": 5.554, "b": 5.603, "c": 6.878, "alpha": 113.34, "beta": 113.83, "gamma": 89.97}, "sites": [["Zn", "1a", 0, 0, 0], ["In", "1a", 0.5019, 0.4864, 0.0034], ["In", "1a", 0.7421, 0.2404, 0.5018], ["Se", "1a", 0.1322, 0.6447, 0.7328], ["Se", "1a", 0.9236, 0.8591, 0.2698], ["S", "1a", 0.3499, 0.3689, 0.2528], ["S", "1a", 0.6189, 0.0925, 0.7507]], "relaxed_in": "r²SCAN+rVV10", "starting_structure": "a calculated one from the Open Quantum Materials Database"}, "values": {"infrared_active_lines": 18, "strongest_line_cm-1": 292, "its_intensity_km_per_mol": 372, "total_intensity_km_per_mol": 1722, "highest_polar_longitudinal_frequency_cm-1": 340, "lines": [{"frequency_cm-1": 73, "symmetry": "A", "relative_intensity": 1, "raman_active": true, "kinetic_energy": "In 52%, Se 31%"}, {"frequency_cm-1": 74, "symmetry": "A", "relative_intensity": 1, "raman_active": true, "kinetic_energy": "In 56%, Se 27%"}, {"frequency_cm-1": 83, "symmetry": "A", "relative_intensity": 1, "raman_active": true, "kinetic_energy": "In 45%, Zn 32%"}, {"frequency_cm-1": 95, "symmetry": "A", "relative_intensity": 1, "raman_active": true, "kinetic_energy": "In 34%, Zn 30%, Se 26%"}, {"frequency_cm-1": 96, "symmetry": "A", "relative_intensity": 1, "raman_active": true, "kinetic_energy": "Se 36%, Zn 29%, In 27%"}, {"frequency_cm-1": 118, "symmetry": "A", "relative_intensity": 18, "raman_active": true, "kinetic_energy": "In 55%, S 27%"}, {"frequency_cm-1": 165, "symmetry": "A", "relative_intensity": 2, "raman_active": true, "kinetic_energy": "Se 51%, S 25%, Zn 16%"}, {"frequency_cm-1": 193, "symmetry": "A", "relative_intensity": 44, "raman_active": true, "kinetic_energy": "Se 68%, Zn 16%"}, {"frequency_cm-1": 198, "symmetry": "A", "relative_intensity": 21, "raman_active": true, "kinetic_energy": "Zn 48%, Se 36%", "motion": "stretches Zn–Se"}, {"frequency_cm-1": 206, "symmetry": "A", "relative_intensity": 23, "raman_active": true, "kinetic_energy": "Se 73%, In 23%"}, {"frequency_cm-1": 209, "symmetry": "A", "relative_intensity": 31, "raman_active": true, "kinetic_energy": "Se 66%, In 26%"}, {"frequency_cm-1": 213, "symmetry": "A", "relative_intensity": 50, "raman_active": true, "kinetic_energy": "Se 55%, In 39%"}, {"frequency_cm-1": 229, "symmetry": "A", "relative_intensity": 6, "raman_active": true, "kinetic_energy": "S 54%, In 22%"}, {"frequency_cm-1": 246, "symmetry": "A", "relative_intensity": 23, "raman_active": true, "kinetic_energy": "S 54%, Zn 26%, In 18%"}, {"frequency_cm-1": 292, "symmetry": "A", "relative_intensity": 100, "raman_active": true, "kinetic_energy": "S 87%"}, {"frequency_cm-1": 304, "symmetry": "A", "relative_intensity": 69, "raman_active": true, "kinetic_energy": "S 83%", "motion": "stretches Zn–S"}, {"frequency_cm-1": 310, "symmetry": "A", "relative_intensity": 67, "raman_active": true, "kinetic_energy": "S 86%"}, {"frequency_cm-1": 318, "symmetry": "A", "relative_intensity": 4, "raman_active": true, "kinetic_energy": "S 91%"}]}, "ground_state": {"method": "r²SCAN+rVV10", "program": "dft", "energy_above_hull_meV_per_atom": 18, "magnetic_order": "none"}, "notes_on_the_results": {"notes": ["The Born charges, as means over directions and each element's atoms, are 2.04 for Zn, 2.82 for In, −1.74 for Se and −2.10 for S. A line's dipole needn't follow from the mean Born charges, since their principal values run from −2.24 to −0.90 for Se and from −2.63 to −1.25 for S."]}, "run_times": {"this_property": ["r²SCAN+rVV10 finite-difference Γ-point phonons with their ground state (7 atoms, 96 k-points): 3.0 min on 16 vCPUs (Intel Xeon).", "r²SCAN DFPT permittivity and Born charges with their ground state (7 atoms, 96 k-points, 294-point k-mesh for the density and further k-points of its own for the field's response): 67 s on 16 vCPUs (AMD EPYC).", "Together these used 65 vCPU-minutes."]}}